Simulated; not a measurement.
{"formula": "Ni2IrZn", "space_group": "Cmmm", "property": "plasma frequency and Fermi velocity", "method": {"name": "r²SCAN", "program": "The DFT code and BoltzTraP2 26.3.1", "known_error": "In our tests on 28 metals, its plasma frequencies missed the measured ones by 13% in the median and were mostly too high, most of all in the magnets Fe and FeSn, at 1.7 and 2.6 times the measured."}, "notes": ["BoltzTraP2 interpolated the bands from 2366 irreducible k-points. The sums over the Fermi surface are at 300 K, without spin–orbit coupling. The plasma frequency is Drude's, unscreened. All electrons are taken to have one mean free path λ, which isn't calculated. Correlations that make electrons heavier are left out.", "These are the figures of the magnetic order that is given, and can change much with that order."], "caution": "The crystal's structure or ground state is in some doubt; see the notes after the results.", "values": {"plasma_frequency_eV": 4.69, "rms_fermi_velocity_1e5_m_per_s": 3.56, "resistivity_times_mean_free_path_1e-16_ohm_m2": 8.92, "lowest_plasma_frequency_eV": 3.94, "highest_plasma_frequency_eV": 5.35, "resistivity_times_mean_free_path_along_best_axis_1e-16_ohm_m2": 7.92, "resistivity_times_mean_free_path_along_worst_axis_1e-16_ohm_m2": 11.8}, "structure": {"cell": {"a": 5.166, "b": 7.145, "c": 2.617}, "sites": [["Ni", "4e", 0.25, 0.25, 0], ["Ir", "2c", 0.5, 0, 0.5], ["Zn", "2d", 0, 0, 0.5]], "relaxed_in": "r²SCAN", "starting_structure": "a calculated one from the Alexandria database"}, "ground_state": {"method": "r²SCAN", "program": "dft", "energy_above_hull_meV_per_atom": 9, "magnetic_order": "antiferromagnetic", "kind_of_order_is_decided_in_this_method": false}, "notes_on_the_results": {"notes": ["The plasma frequency is 5.35 eV along c, 4.67 along a and 3.94 along b, with a root mean square of 4.69. On their own k-mesh, these sums have 0.80 states per eV and atom at the Fermi level.", "The resistivity times λ is 7.92 × 10⁻¹⁶ Ω m² along a, 7.99 along c and 11.8 along b, with a harmonic mean of 8.92.", "The remaining notes are on the crystal's structure and ground state.", "The magnetic order is undecided, since the lowest states are too close to rank with confidence. DFT often gives a metal weak moments that the real one lacks, so this one's may not be real."]}, "run_times": {"this_property": ["r²SCAN single point with band energies, 11 runs (8 atoms, 2,366 k-points, spin-polarised): from 29 s (bands at 360 k-points) to 48 s (bands at 320 k-points) on 16 vCPUs (AMD EPYC), summing to 7.1 min.", "BoltzTraP2, band interpolation and Boltzmann transport, 4 runs (8 atoms, 18 bands): from 6 s (150 irreducible k-points) to 49 s (2,366 irreducible k-points) on 4 vCPUs (AMD EPYC), summing to 79 s.", "Together these used 2.0 vCPU-hours."]}}